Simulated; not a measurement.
{"formula": "C14H18N4O12Zn", "space_group": "P-1", "property": "electric field gradients and quadrupole couplings", "method": {"name": "r²SCAN+rVV10", "program": "dft", "known_error": "In our tests on 74 crystals, 83 quadrupole couplings of various elements lay typically 10% from the measured ones, and within 25% four times in five, though small ones can be far off."}, "notes": ["The gradients are for atoms at rest. Vzz is the tensor's principal value of largest size. A coupling is the size of eQVzz/h, for the isotope's tabulated quadrupole moment Q (Stone, IAEA, INDC(NDS)-0833, 2021). A site's number counts its element's sites in the structure's order.", "Our tests had no ²H, and no ¹⁴N in a molecule. Where water or a CH₃, NH₃ or NH₄ group turns, a measured coupling is an average, and can be far smaller.", "The remaining notes are on the crystal's structure and ground state.", "In a crystal of molecules, the gap in r²SCAN+rVV10 was typically 35 to 45% narrower than by G₀W₀ in our tests."], "caution": "Some of these results are doubtful; see the notes after them.", "structure": {"cell": {"a": 6.371, "b": 8.168, "c": 9.183, "alpha": 102.51, "beta": 107.51, "gamma": 95.91}, "sites": [["N", "2i", 0.06, 0.2591, 0.1124], ["N", "2i", 0.2565, 0.3486, 0.2059], ["H", "2i", 0.1031, 0.7305, 0.2977], ["H", "2i", 0.1421, 0.9556, 0.7564], ["H", "2i", 0.144, 0.1859, 0.4955], ["H", "2i", 0.2473, 0.139, 0.8567], ["H", "2i", 0.272, 0.4489, 0.8818], ["H", "2i", 0.2739, 0.0061, 0.5309], ["H", "2i", 0.2873, 0.089, 0.3686], ["H", "2i", 0.3341, 0.6996, 0.6714], ["H", "2i", 0.4529, 0.8841, 0.7686], ["Zn", "1a", 0, 0, 0], ["C", "2i", 0.0849, 0.5958, 0.2439], ["C", "2i", 0.1195, 0.5009, 0.8536], ["C", "2i", 0.1238, 0.6716, 0.92], ["C", "2i", 0.2699, 0.514, 0.2682], ["C", "2i", 0.2824, 0.1204, 0.4887], ["C", "2i", 0.3352, 0.7901, 0.0352], ["C", "2i", 0.4982, 0.3941, 0.6323], ["O", "2i", 0.1015, 0.0588, 0.8105], ["O", "2i", 0.3097, 0.8167, 0.6959], ["O", "2i", 0.3165, 0.9416, 0.0918], ["O", "2i", 0.3386, 0.4652, 0.5977], ["O", "2i", 0.492, 0.2724, 0.9339], ["O", "2i", 0.4929, 0.2285, 0.5896]], "relaxed_in": "r²SCAN+rVV10", "starting_structure": "a measured one from the Crystallography Open Database"}, "values": {"sites": {"N1": {"Vzz_1e21_V_per_m2": -8.73, "asymmetry": 0.14, "Vzz_axis": "at 72° to its shortest bond (to N)", "isotope": "14N", "quadrupole_coupling_size_MHz": 4.31, "highest_NQR_line_MHz": 3.39}, "N2": {"Vzz_1e21_V_per_m2": -11.7, "asymmetry": 0.05, "Vzz_axis": "at 70° to its shortest bond (to N)", "isotope": "14N", "quadrupole_coupling_size_MHz": 5.76, "highest_NQR_line_MHz": 4.39}, "H1": {"Vzz_1e21_V_per_m2": 2.76, "asymmetry": 0.03, "isotope": "2H", "quadrupole_coupling_size_MHz": 0.191, "highest_NQR_line_MHz": 0.144}, "H2": {"Vzz_1e21_V_per_m2": 3.34, "asymmetry": 0.12, "isotope": "2H", "quadrupole_coupling_size_MHz": 0.231, "highest_NQR_line_MHz": 0.18}, "H3": {"Vzz_1e21_V_per_m2": 2.73, "asymmetry": 0.09, "isotope": "2H", "quadrupole_coupling_size_MHz": 0.189, "highest_NQR_line_MHz": 0.146}, "H4": {"Vzz_1e21_V_per_m2": 2.9, "asymmetry": 0.14, "isotope": "2H", "quadrupole_coupling_size_MHz": 0.2, "highest_NQR_line_MHz": 0.157}, "H5": {"Vzz_1e21_V_per_m2": 2.68, "asymmetry": 0.02, "isotope": "2H", "quadrupole_coupling_size_MHz": 0.185, "highest_NQR_line_MHz": 0.14}, "H6": {"Vzz_1e21_V_per_m2": 2.66, "asymmetry": 0.1, "isotope": "2H", "quadrupole_coupling_size_MHz": 0.184, "highest_NQR_line_MHz": 0.142}, "H7": {"Vzz_1e21_V_per_m2": 2.75, "asymmetry": 0.09, "isotope": "2H", "quadrupole_coupling_size_MHz": 0.19, "highest_NQR_line_MHz": 0.147}, "H8": {"Vzz_1e21_V_per_m2": 3.77, "asymmetry": 0.1, "isotope": "2H", "quadrupole_coupling_size_MHz": 0.26, "highest_NQR_line_MHz": 0.202}, "H9": {"Vzz_1e21_V_per_m2": 3.65, "asymmetry": 0.12, "isotope": "2H", "quadrupole_coupling_size_MHz": 0.252, "highest_NQR_line_MHz": 0.197}, "Zn": {"Vzz_1e21_V_per_m2": -4.52, "asymmetry": 0.43, "isotope": "67Zn", "quadrupole_coupling_size_MHz": 13.3, "highest_NQR_line_MHz": 3.86}, "C1": {"Vzz_1e21_V_per_m2": 4.26, "asymmetry": 0.19}, "C2": {"Vzz_1e21_V_per_m2": 4.28, "asymmetry": 0.22}, "C3": {"Vzz_1e21_V_per_m2": 3.13, "asymmetry": 0.61}, "C4": {"Vzz_1e21_V_per_m2": 2.54, "asymmetry": 0.44}, "C5": {"Vzz_1e21_V_per_m2": 5.57, "asymmetry": 0.05}, "C6": {"Vzz_1e21_V_per_m2": 3.33, "asymmetry": 0.21}, "C7": {"Vzz_1e21_V_per_m2": 3.2, "asymmetry": 0.85}, "O1": {"Vzz_1e21_V_per_m2": -11.6, "asymmetry": 0.82, "isotope": "17O", "quadrupole_coupling_size_MHz": 7.18, "highest_NQR_line_MHz": 1.96}, "O2": {"Vzz_1e21_V_per_m2": -14.0, "asymmetry": 0.8, "isotope": "17O", "quadrupole_coupling_size_MHz": 8.64, "highest_NQR_line_MHz": 2.36}, "O3": {"Vzz_1e21_V_per_m2": -10.4, "asymmetry": 0.93, "isotope": "17O", "quadrupole_coupling_size_MHz": 6.44, "highest_NQR_line_MHz": 1.72}, "O4": {"Vzz_1e21_V_per_m2": -14.2, "asymmetry": 0.12, "isotope": "17O", "quadrupole_coupling_size_MHz": 8.76, "highest_NQR_line_MHz": 2.62}, "O5": {"Vzz_1e21_V_per_m2": -13.2, "asymmetry": 0.39, "isotope": "17O", "quadrupole_coupling_size_MHz": 8.15, "highest_NQR_line_MHz": 2.38}, "O6": {"Vzz_1e21_V_per_m2": 15.3, "asymmetry": 0.23, "isotope": "17O", "quadrupole_coupling_size_MHz": 9.44, "highest_NQR_line_MHz": 2.8}}}, "ground_state": {"method": "r²SCAN+rVV10", "program": "dft", "energy_above_hull_meV_per_atom": 227, "magnetic_order": "none"}, "notes_on_the_results": {"notes": ["By Löwdin's projections, N1's p orbital along the axis of Vzz holds 1.56 electrons, and the two across it 1.13 each on average; N2's p orbital along the axis of Vzz holds 1.58 electrons, and the two across it 1.06 each on average. These counts move charge from anions to cations, so they compare only between sites with like neighbours, and to about 0.03 electron. In our tests such counts followed large changes of a gradient, but not always those of about 10%.", "Where the asymmetry is near 1, Vzz's sign and axis say little.", "The remaining notes are on the crystal's structure and ground state.", "Its volume ends 7% smaller and its cell's c ends 6% shorter than in the measured structure from which it began. The calculation leaves out thermal and zero-point expansion."]}, "run_times": {"this_property": ["r²SCAN+rVV10 single point with electric field gradients (49 atoms, 96 k-points): 27 s on 16 vCPUs (Intel Xeon).", "r²SCAN+rVV10 single point (49 atoms, 96 k-points): 35 s on 16 vCPUs (AMD EPYC).", "Together these used 17 vCPU-minutes."]}}